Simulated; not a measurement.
{"formula": "ScPd7As2", "space_group": "I4/mmm", "property": "relaxed structure and formation energy", "method": {"name": "r²SCAN", "program": "dft", "known_error": "On compounds other than oxides and halides in our tests, it missed measured formation enthalpies by 0.06 eV per atom and volumes by 1.6% on average. Its competing phases and elements may have used any of our builds. Put on one zero, their energies agreed within 0.13 meV per atom in nine of ten, but about one magnetic run in fifty ended in another state."}, "notes": ["A learned potential took the relaxation's first steps, and DFT finished it. No distortion of lower symmetry was looked for, except any that an order of spins or orbitals brings, so the crystal may be unstable against one.", "The hull is built from a list of measured and predicted phases of these elements, in the same method. Most of those were relaxed by a learned potential and then loosely by DFT, which in a few left the potential's cell as it was.", "In our tests the cohesive energies of 22 transition metals missed by 0.4 eV per atom on average, and a compound carries its elements' errors in proportion.", "The states at the Fermi level are averaged over about 0.1 eV.", "A label such as Pd1 counts that element's sites, in the structure's order.", "The formation energy is relative to hcp Sc (ferromagnetic in r²SCAN, unlike the real metal; the moments lower that metal by about 40 meV per Sc atom), fcc Pd (ferromagnetic in r²SCAN, unlike the real metal; the moments lower that metal by about 10 meV per Pd atom) and black As (not its usual form).", "Our list of phases has no other structure of this formula, so none was compared."], "values": {"formation_energy_eV_per_atom": -0.603, "energy_above_hull_meV_per_atom": 23, "cohesive_energy_eV_per_atom": 4.45, "band_gap_eV": 0.0, "states_at_fermi_level_per_eV_per_atom": 0.4, "unenhanced_sommerfeld_coefficient_mJ_per_K2_per_mol_of_atoms": 0.95, "density_g_per_cm3": 9.57, "volume_Å3_per_atom": 16.3, "magnetic_order": "none", "dimensions_of_bonding": 3, "is_polar": false, "nearest_neighbours_Å": {"Pd–As": 2.49, "Pd–Pd": 2.83, "Sc–Pd": 2.83}, "neighbours": {"Sc": "12 Pd (8 at 2.83 and 4 at 2.85 Å) [cuboctahedron]", "Pd1": "8 Pd at 2.83 Å and 4 Sc at 2.85 Å [cuboctahedron]", "Pd2": "4 As at 2.55 Å and 6 Pd (4 at 2.85 and 2 at 3.04 Å) [PdAs₄ tetrahedron, angles 104 to 112°]", "Pd3": "2 As at 2.49 Å (108° apart), 2 Sc at 2.83 Å and 7 Pd (2 at 2.83, 4 at 2.85 and 1 at 3.04 Å)", "As": "8 Pd (4 at 2.49 and 4 at 2.55 Å) [AsPd₈ cube]"}, "lowest_mixture_of_other_formulas": [{"formula": "ScPd5As", "space_group": "P4/mmm", "share_of_atoms": 0.613, "formation_energy_eV_per_atom": -0.733, "structure_is_from": "Alexandria"}, {"formula": "Pd5As2", "space_group": "P6_3", "share_of_atoms": 0.35, "formation_energy_eV_per_atom": -0.376, "structure_is_by_analogy": true}, {"formula": "ScPdAs", "space_group": "Pnma", "share_of_atoms": 0.037, "formation_energy_eV_per_atom": -1.212, "structure_is_from": "OQMD"}], "energy_above_that_mixture_meV_per_atom": 23}, "structure": {"cell": {"a": 4.025, "c": 20.128}, "sites": [["Sc", "2a", 0, 0, 0], ["Pd", "2b", 0, 0, 0.5], ["Pd", "4d", 0, 0.5, 0.25], ["Pd", "8g", 0, 0.5, 0.0989], ["As", "4e", 0, 0, 0.3282]], "relaxed_in": "r²SCAN", "before_relaxation": {"source": "a calculated one from the Alexandria database", "space_group": "I4/mmm", "cell": {"a": 4.069, "c": 20.24}, "sites": [["Sc", "2a", 0, 0, 0], ["Pd", "2b", 0, 0, 0.5], ["Pd", "4d", 0, 0.5, 0.25], ["Pd", "8g", 0, 0.5, 0.099], ["As", "4e", 0, 0, 0.3278]]}}, "notes_on_the_results": {"notes": ["Through its 4 As, Pd2 shares edges with 6 Pd, and corners with 16 Pd (Pd–As–Pd 104 to 178°). Through its 2 As, Pd3 shares an edge with 1 Pd, and corners with 12 Pd (Pd–As–Pd 70 to 178°). That count leaves out Sc.", "The relaxed crystal is itself among the listed phases, one from Alexandria.", "No lower state came from starting with parallel or opposed spins."]}, "run_times": {"relaxation_and_ground_state": ["The learned potential PET-MAD, first guess at the structure, which DFT may not use (10 atoms): 14 s on 4 vCPUs (AMD EPYC).", "r²SCAN single point, 9 runs: from 9 s (10 atoms, 243 k-points, light settings) to 39 s (20 atoms, 100 k-points, spin-polarised, light settings) on 4 vCPUs (AMD EPYC), summing to 2.6 min.", "r²SCAN single point, 2 runs (20 atoms, 100 k-points, spin-polarised, light settings): 14 to 15 s each on 16 vCPUs (AMD EPYC).", "r²SCAN relaxation (10 atoms, 243 k-points, 7 steps): 23 s on 4 vCPUs (AMD EPYC).", "r²SCAN single point with band energies (10 atoms, 288 k-points, bands at 157 k-points): 11 s on 16 vCPUs (AMD EPYC).", "Together these used 23 vCPU-minutes."]}}